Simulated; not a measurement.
{"formula": "AsTe2", "space_group": "P-3m1", "property": "optical response and colour of a metal", "method": {"name": "r²SCAN+rVV10", "program": "dft", "known_error": "In our tests on 21 metals, its reflectance near 633 nm missed the measured one by 4 percentage points in the median, but by 19 to 28 in copper, TiN and AuAl₂, and in an earlier test by 38 in VN."}, "notes": ["The spectrum is that of independent particles, without local fields or spin–orbit coupling. The free electrons' damping isn't calculated, but taken as 0.1 eV. The transitions between bands are smeared by 0.1 eV, and their lifetimes, which would smooth peaks and dips, are left out.", "A reflectance is a flat surface's at normal incidence, and the colour is that of its mirror reflection in daylight. They and ε are means over polarisations. The film is free-standing and has that mean ε, and the sunlight is AM1.5G. The sphere is far smaller than the wavelength, and a value for a range is a mean over photon energy.", "Local fields would change ε most for light polarised perpendicular to its layers.", "The lowest plasmon is taken as the first energy at which ε₁ rises through zero with an ε₂ under 2, or under 5 if that zero is sharp. The strongest peak of energy loss can lie far higher."], "structure": {"cell": {"a": 4.197, "c": 5.42}, "sites": [["As", "1a", 0, 0, 0], ["Te", "2d", "1/3", "2/3", 0.3025]], "relaxed_in": "r²SCAN+rVV10", "starting_structure": "a calculated one from the Alexandria database"}, "values": {"unscreened_plasma_energy_of_free_electrons_eV": 9.32, "least_unscreened_plasma_energy_over_polarisations_eV": 8.91, "polarisation_of_plasmon_and_onset": "along c", "lowest_plasmon_eV": 5.99, "interband_onset_eV": null, "reflectance_percent": {"450 nm": 88, "550 nm": 89, "633 nm": 89, "650 nm": 89}, "permittivity_at_633_nm": {"ε1": -35, "ε2": 14}, "interband_ε2": {"0.5 eV": 106, "0.75 eV": 100, "1 eV": 38, "1.25 eV": 29, "1.5 eV": 25, "2 eV": 12, "3 eV": 3.9, "5 eV": 1.2}, "plasmonic_quality_−ε1/ε2_at_633_nm": 2.6, "colour_CIELAB": {"L*": 95, "a*": 0, "b*": 1, "C*": 1}, "sunlight_absorbed_by_an_opaque_piece_percent": 11, "daylight_through_a_10_nm_film_percent": 19, "width_of_hyperbolic_range_eV": 0.0, "absorption_of_a_small_sphere_in_water_um2_per_um3": {"400 to 700 nm": 5.2, "700 to 1350 nm": 1.1}, "mean_interband_ε2_from_800_to_2500_nm": 56}, "ground_state": {"method": "r²SCAN+rVV10", "program": "dft", "energy_above_hull_meV_per_atom": 86, "magnetic_order": "none"}, "notes_on_the_results": {"notes": ["The free electrons' plasma energy is 9.32 eV (8.9 across c and 10.1 along c). The plasmon is given for light polarised along c, where the crystal conducts best. With the transitions between bands, the lowest plasmon lies at 5.99 eV, where that polarisation's ε₁ rises through zero and ε₂, with the free electrons' part, is 1.0. By axis, the lowest plasmons are: 5.85 eV across c and 5.99 eV along c.", "Up to 8 eV, the mean ε₂ of the transitions between bands has a local peak of 7.8 at 7.5 eV. For light polarised along c, the ε₂ of the transitions between bands is already over 1 at 0.3 eV, the lowest energy that is looked at, so no onset is given. But it falls under 1 higher up. Counting only energies below 5 eV, it stays there longest from 4.76 eV, and that stretch ends at 6.01 eV. A clear window, in which it stays under 1 just above the plasmon, is looked for only where the plasmon lies under 5 eV.", "At 633 nm, depending on the polarisation, it reflects 88% across c and 91% along c, a contrast of 3 points.", "Between 0.5 and 5 eV, a small sphere of it in water absorbs with its most prominent peak at 4.90 eV, where its cross-section for each volume is 384 μm² per μm³ and ε is −3.6 + 1.0i for the polarisation that absorbs most. The sphere's plasmon needs ε₁ near −3.5 and a small ε₂.", "From 5.85 eV to 5.99 eV, ε₁ is negative for one polarisation and positive for another, and that is the widest of several such stretches. But to count as hyperbolic it has to be larger in size than ε₂ in both, and no such range is 0.05 eV wide. Within that stretch it comes nearest at 5.93 eV, where ε is 0.27 + 1.4i across c and −0.21 + 0.98i along c.", "The remaining notes are on the crystal's structure and ground state.", "Another structure of this formula, one built by analogy with a form of AsS₂, in space group P2_1, whose strongest bonds, judged by their lengths, form chains, lies 38 meV per atom below the crystal."]}, "run_times": {"this_property": ["r²SCAN+rVV10 single point with independent-particle optics (3 atoms, 864 k-points, 48 bands, k·p interpolation between the k-points): 39 s on 4 vCPUs (AMD EPYC)."]}}